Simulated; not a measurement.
{"formula": "RbY(TeO3)2", "space_group": "Pnma", "property": "the gap and the moments in a hybrid functional", "method": {"name": "a hybrid functional, starting from the crystal as relaxed in r²SCAN", "program": "dft", "settings": {"hybrid": "B3LYP"}, "run_in": "B3LYP", "as_run": ["The DFT code calculated the crystal as relaxed in r²SCAN, with no atom moved, in B3LYP, which has 20% exact exchange at every range, with parameters fitted to molecules."], "in_general": "Bands and any moments are made self-consistent in the hybrid from the ground state's magnetic order, with atoms held and without spin–orbit coupling. The less a crystal screens, the more exact exchange it needs. In our tests against 125 nonmagnetic solids' measured gaps, HSE06 was mostly nearer where PBE0 gave under 5 eV, which averaged 0.5 too wide. PBE0 was nearer above. Beyond 6.5 eV both fell short. The DFT code gives the levels and the moments, and our own scripts find the band edges among them."}, "notes": ["The DFT code calculated the crystal as relaxed in r²SCAN, with no atom moved, in B3LYP, which has 20% exact exchange at every range, with parameters fitted to molecules."], "structure": {"cell": {"a": 13.821, "b": 6.062, "c": 8.679}, "sites": [["Rb", "4c", 0.1338, 0.25, 0.0045], ["Y", "4c", 0.4073, 0.25, 0.7875], ["Te", "4c", 0.1954, 0.25, 0.506], ["Te", "4c", 0.4232, 0.25, 0.2165], ["O", "4c", 0.3273, 0.25, 0.5571], ["O", "4c", 0.4778, 0.25, 0.0203], ["O", "8d", 0.0081, 0.5143, 0.8003], ["O", "8d", 0.1985, 0.0131, 0.3691]], "relaxed_in": "r²SCAN", "starting_structure": "a measured one from the Crystallography Open Database"}, "values": {"band_gap_by_B3LYP_in_eV": 4.72}, "notes_on_the_results": {"notes": ["Band gap (B3LYP): 4.72 eV, direct, at Γ. r²SCAN's own gap is 3.50 eV, and direct."]}, "run_times": {"this_calculation": ["B3LYP single point with band energies (40 atoms, 8 k-points, bands at 4 k-points): 49 s on 32 vCPUs (AMD EPYC)."]}}